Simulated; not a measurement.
{"formula": "CaAl2Cl8", "space_group": "I4_1/acd", "property": "Bader charges", "method": {"name": "r²SCAN+rVV10, with Bader's analysis of the density", "program": "our DFT code", "known_error": "In our tests on over 100 crystals, our DFT code's and VASP's mean charges of an element differed by 0.01 e in the median, and by about 0.3 e at most, in perchlorates, where our DFT code's match a calculation with all the electrons."}, "notes": ["A Bader charge is not an oxidation state: in a salt it's usually smaller, and in an alloy it also counts how the atoms share the space.", "Our own script averages the atoms' charges, and gives any maximum of the density on a bond between two like atoms of a non-metal or metalloid to those atoms.", "The remaining notes are on the crystal's structure and ground state.", "A real form can lie above another if it is made at high pressure or temperature. DFT can also misrank two forms, as r²SCAN puts rutile above anatase, and hcp Co above bcc.", "The gap of a halide in r²SCAN+rVV10 is typically 25 to 35% too narrow, by our tests."], "caution": "The crystal's structure or ground state is in some doubt; see the notes after the results.", "structure": {"origin_choice": 2, "cell": {"a": 11.279, "c": 19.433}, "sites": [["Ca", "8a", 0, 0.25, 0.375], ["Al", "16e", 0.0248, 0, 0.25], ["Cl", "32g", 0.0866, 0.0288, 0.8386], ["Cl", "32g", 0.0913, 0.1228, 0.0066]], "relaxed_in": "r²SCAN+rVV10", "starting_structure": "a calculated one from the Materials Project"}, "values": {"mean_charges_e": {"Ca": 1.63, "Al": 2.46, "Cl": -0.82}, "mean_basin_volumes_Å3": {"Ca": 13.6, "Al": 4.5, "Cl": 34.5}}, "ground_state": {"method": "r²SCAN+rVV10", "program": "our DFT code", "energy_above_hull_meV_per_atom": 9, "magnetic_order": "none"}, "notes_on_the_results": {"notes": ["The basins leave out 3% of the cell, where the density is under 0.001 electrons per bohr³.", "The remaining notes are on the crystal's structure and ground state.", "Another structure of this formula, one built by analogy with a form of SrAl₂Cl₈, in space group P2/c, lies 7 meV per atom below the crystal."]}, "run_times": {"this_property": ["Our DFT code, r²SCAN+rVV10 single point with Bader charges (44 atoms, 32 k-points): 35 s on 16 vCPUs (AMD EPYC)."]}}